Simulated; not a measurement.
{"formula": "CsPt2Se3", "space_group": "R-3m", "property": "large polarons", "method": {"name": "r²SCAN+rVV10, by Fröhlich's model and Feynman's solution of it, from the band masses, the Born charges and the vibrations at Γ, with the response to a field in r²SCAN", "program": "dft", "known_error": "In our tests on six simple semiconductors and halides, the electrons' coupling lay within 20% of the value that follows from measurements in five (listed by Devreese, arXiv:cond-mat/0004497) and was half of it in CuCl (whose measured phonon we took from memory), and holes, edges of d or f bands and compounds of Pb, Bi or Po weren't tested."}, "notes": ["Spin–orbit coupling is left out. Where an edge is made of the levels of Pt or Se, other than s levels, it can change that carrier's mass severalfold, and the other values change with the mass.", "Masses are in electron masses, at the polar phonons' energy from each band edge, and α is the Fröhlich coupling. The model leaves out short-range forces, which can trap a carrier whatever its α.", "Here k is in the reciprocal vectors of the cell that is given.", "The remaining notes are on the crystal's structure and ground state.", "The gap in r²SCAN+rVV10 is typically 20 to 30% too narrow, by our tests.", "With spin–orbit coupling a gap in r²SCAN+rVV10 is usually too narrow, so it needn't be nearer the real one than the gap without."], "caution": "Some of these results are doubtful; see the notes after them.", "values": {"electron_frohlich_coupling": null, "electron_polaron_binding_meV": null, "electron_polaron_mass_m_e": null, "hole_frohlich_coupling": null, "hole_polaron_binding_meV": null, "hole_polaron_mass_m_e": null, "mean_longitudinal_polar_phonon_meV": null}, "structure": {"cell": {"a": 7.399, "c": 21.166}, "sites": [["Cs", "6c", 0, 0, 0.1995], ["Pt", "3a", 0, 0, 0], ["Pt", "9e", 0.5, 0, 0], ["Se", "18h", 0.1624, 0.8376, 0.6075]], "relaxed_in": "r²SCAN+rVV10", "starting_structure": "a calculated one from the Materials Project"}, "ground_state": {"method": "r²SCAN+rVV10", "program": "dft", "energy_above_hull_meV_per_atom": 0, "magnetic_order": "none"}, "notes_on_the_results": {"notes": ["A polar vibration is so soft that the coupling depends on small errors in the forces. The lowest polar one lies at 40 cm⁻¹, and its kinetic energy is 70% Cs, 19% Pt and 10% Se. Adding (2.5 meV)² to the square of each vibration's energy changes the coupling by more than our limit of 8%.", "ε∞ is 8.37 and ε₀ is 10.2, and 1/ε∞ − 1/ε₀, as a mean over directions, is 0.0241. The longitudinal polar modes that screen most lie between 5 and 29 meV. One mean stands for them only roughly. Of all this, only ε∞ counts as a value.", "Electrons, at the zone-boundary point k = (0, 0.5, 1): the conductivity mass is 0.39, and α uses ⟨√m⟩² = 0.43. Summed over the polar modes, α is 0.63, and with a mean phonon of 10 meV the length √(ħ/2mω) is 29.7 Å. The polaron is bound by 6.4 meV, and its mass is 0.43. By direction and band, the masses run from about 0.21 to 0.73 or more, so one mass stands for them only roughly. None of these numbers for the electrons counts as a value, since they rest on that soft vibration.", "Holes, at the zone-boundary point k = (0, 0.5, 1): the conductivity mass is 1.4, and α uses ⟨√m⟩² = 1.9. Summed over the polar modes, α is 1.20, and with a mean phonon of 10 meV the length √(ħ/2mω) is 14.2 Å. The polaron is bound by 12.0 meV, and its mass is 1.9. With the band's anisotropy, the coupling is taken to add to the polaron's mass as α = 1.67 would in a round band. By direction and band, the masses run from about 0.75 to 13 or more, so one mass stands for them only roughly. None of these numbers for the holes counts as a value, since they rest on that soft vibration.", "With so narrow a calculated gap, ε∞ and a light band's mass can be far off, and the polarons' values with them."]}, "run_times": {"this_property": ["r²SCAN+rVV10 finite-difference Γ-point phonons with their ground state (12 atoms, 108 k-points): 1.7 min on 16 vCPUs (AMD EPYC).", "r²SCAN DFPT permittivity and Born charges with their ground state (12 atoms, 108 k-points, further k-points of its own for the field's response): 61 s on 16 vCPUs (AMD EPYC).", "r²SCAN+rVV10 single point with band energies (12 atoms, 3×3×3 k-mesh, bands at 98 k-points): 11 s on 16 vCPUs (AMD EPYC).", "Together these used 46 vCPU-minutes."]}}